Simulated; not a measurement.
{"formula": "PtCuZn4", "space_group": "C2/m", "property": "optical response and colour of a metal", "method": {"name": "r²SCAN", "program": "dft", "known_error": "In our tests on 21 metals, its reflectance near 633 nm missed the measured one by 4 percentage points in the median, but by 19 to 28 in copper, TiN and AuAl₂, and in an earlier test by 38 in VN."}, "notes": ["The spectrum is that of independent particles, without local fields or spin–orbit coupling. The free electrons' damping isn't calculated, but taken as 0.1 eV. The transitions between bands are smeared by 0.1 eV, and their lifetimes, which would smooth peaks and dips, are left out.", "A reflectance is a flat surface's at normal incidence, and the colour is that of its mirror reflection in daylight. They and ε are means over polarisations. The film is free-standing and has that mean ε, and the sunlight is AM1.5G. The sphere is far smaller than the wavelength, and a value for a range is a mean over photon energy.", "The lowest plasmon is taken as the first energy at which ε₁ rises through zero with an ε₂ under 2, or under 5 if that zero is sharp. The strongest peak of energy loss can lie far higher. Over 8 eV ε₁ often grazes zero, so the plasmon can be many eV wide, and another zero could have counted. Its energy hasn't been tested against measurement."], "values": {"unscreened_plasma_energy_of_free_electrons_eV": 7.82, "least_unscreened_plasma_energy_over_polarisations_eV": 7.48, "polarisation_of_plasmon_and_onset": "none, as they are those of the mean ε", "lowest_plasmon_eV": 14.28, "interband_onset_eV": null, "reflectance_percent": {"450 nm": 56, "550 nm": 62, "633 nm": 68, "650 nm": 71}, "permittivity_at_633_nm": {"ε1": -11, "ε2": 11}, "interband_ε2": {"0.5 eV": 84, "0.75 eV": 56, "1 eV": 26, "1.25 eV": 16, "1.5 eV": 11, "2 eV": 11, "3 eV": 11, "5 eV": 7.3}, "plasmonic_quality_−ε1/ε2_at_633_nm": 0.94, "colour_CIELAB": {"L*": 83, "a*": 1, "b*": 6, "C*": 6}, "sunlight_absorbed_by_an_opaque_piece_percent": 24, "daylight_through_a_10_nm_film_percent": 31, "width_of_hyperbolic_range_eV": 0.0, "absorption_of_a_small_sphere_in_water_um2_per_um3": {"400 to 700 nm": 20, "700 to 1350 nm": 2.3}, "mean_interband_ε2_from_800_to_2500_nm": 36}, "structure": {"cell": {"a": 8.578, "b": 3.649, "c": 5.483, "beta": 108.67}, "sites": [["Pt", "2a", 0, 0, 0], ["Cu", "2c", 0, 0, 0.5], ["Zn", "4i", 0.335, 0, 0.1726], ["Zn", "4i", 0.337, 0, 0.6629]], "relaxed_in": "r²SCAN", "starting_structure": "a calculated one from the Alexandria database"}, "ground_state": {"method": "r²SCAN", "program": "dft", "energy_above_hull_meV_per_atom": 54, "magnetic_order": "none"}, "notes_on_the_results": {"notes": ["The free electrons' plasma energy is 7.82 eV (8.0 at 43° from c, 7.9 along b and 7.5 at 25° from a). With the transitions between bands, the lowest plasmon lies at 14.28 eV, where the mean ε₁ rises through zero and ε₂, with the free electrons' part, is 1.4.", "Up to 8 eV, the mean ε₂ of the transitions between bands has a local peak of 12 at 2.2 eV. It is already over 1 at 0.3 eV, the lowest energy that is looked at, so no onset is given. A clear window, in which it stays under 1 just above the plasmon, is looked for only where the plasmon lies under 5 eV.", "At 633 nm, depending on the polarisation, the reflectance runs from 65 to 72%, a contrast of 8 points by the unrounded values.", "The absorption of a small sphere of it in water has no strong, clear peak between 0.5 and 5 eV, but rises to 74 μm² per μm³ by 5 eV. The sphere's plasmon needs ε₁ near −3.5 and a small ε₂."]}, "run_times": {"this_property": ["r²SCAN single point with independent-particle optics (6 atoms, 800 k-points, 400-point k-mesh for the optics, 75 bands, k·p interpolation between the k-points): 91 s on 4 vCPUs (AMD EPYC)."]}}